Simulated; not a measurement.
{"formula": "Ni3C", "space_group": "R-3c", "property": "surface energy and work function", "of": {"face": "(1 0 -1 0)", "termination": "Ni3C, with Ni3C at 1.31 Å beneath it as cut"}, "method": {"name": "r²SCAN on a slab", "program": "dft", "known_error": "In our r²SCAN tests, work functions were 0.2 eV too low on average and up to 0.7 (37 faces of 16 crystals), and five elements' mean surface energies within 21% of measurement; compounds' are untested."}, "notes": ["The slab has no spin, so any moment that Ni would take up at the face is left out.", "The surface stress is rough: in our test on one face of a metal, it went from 0.8 to 1.9 N/m with the mesh and the thickness.", "The cut breaks 61.7 Ni–Ni (2.58 to 2.65 Å) and 13.7 Ni–C (1.87 Å) bonds per nm², for the two new faces together.", "The slab is bare and stoichiometric. A learned potential (PET-OMat) chose its cut and starting positions, from which r²SCAN relaxed it. A reconstruction may have been missed, and no other thickness was tried."], "structure": {"cell": {"a": 4.551, "c": 12.817}, "sites": [["Ni", "18e", 0.3273, 0, 0.25], ["C", "6b", 0, 0, 0]], "relaxed_in": "r²SCAN", "starting_structure": "a calculated one from the Materials Project", "slab": {"atoms": 64, "thickness_A": 10.5, "surface_cell": {"a": 4.55, "b": 12.82, "gamma": 90.0}}}, "values": {"surface_energy_J_per_m2": 2.32, "work_function_eV": 4.81, "tensile_surface_stress_averaged_over_directions_N_per_m": 1.3, "outer_atoms_move_out_from_slab_middle_A": {"Ni": -0.15, "C": -0.04}}, "ground_state": {"method": "r²SCAN", "program": "dft", "energy_above_hull_meV_per_atom": 76, "magnetic_order": "none"}, "run_times": {"this_property": ["The learned potential PET-OMat, first guess at the structure, which DFT may not use (8 atoms): 7 s on 4 vCPUs (AMD EPYC).", "The learned potential PET-OMat, screening and relaxations of candidate slabs, 3 runs (at most 112 atoms): from 42 s (1 face) to 4.4 min (13 faces) on 16 vCPUs (Intel Xeon), summing to 5.8 min.", "r²SCAN relaxation in a fixed cell, 5 runs (cell with vacuum): from 44 s (24 atoms, 64 k-points, 4 steps) to 11 min (64 atoms, 32 k-points, 5 steps) on 16 vCPUs (AMD EPYC), summing to 29 min.", "r²SCAN single point, 8 runs: from 21 s (24 atoms, 144 k-points, cell with vacuum) to 3.7 min (64 atoms, 66 k-points, cell with vacuum) on 16 vCPUs (AMD EPYC), summing to 12 min.", "r²SCAN single point, 2 runs (8 atoms): 76 s (2,304 k-points) and 2.8 min (2,640 k-points) on 4 vCPUs (AMD EPYC).", "Together these used 13 vCPU-hours.", "These runs were for 5 cuts of its faces together."]}}